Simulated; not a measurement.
{"formula": "SbP5O14", "space_group": "Pnma", "property": "point defect", "of": {"defect": "C on O's site", "site": ["O", "8d", 0.1248, 0.5026, 0.6755]}, "method": {"name": "DD-RSH-CAM supercell at one k-point, with the atoms held where r²SCAN left them after a search in PBEsol, and corrected for its size", "program": "VASP 6.6.1, with our DFT code for the band gap and the permittivities, and pydefect 0.10.1 for the correction", "known_error": "Four deep acceptors' levels were 0.4 to 1.2 eV deeper than measured."}, "notes": ["Only the nearest neighbours are listed, so longer bonds may be left out.", "In our tests on nine oxides of Zn, Cd or main-group metals, DD-RSH-CAM's gap was always wider than the measured one, by 0.7 eV on average. So this gap may be too wide, and levels may lie nearer one edge or both than is given.", "The remaining notes are on the crystal's structure and ground state.", "The gap in r²SCAN is typically 20 to 30% too narrow, by our tests.", "With spin–orbit coupling a gap in r²SCAN is usually too narrow, so it needn't be nearer the real one than the gap without."], "caution": "Some of these results are doubtful; see the notes after them.", "structure": {"cell": {"a": 8.739, "b": 12.884, "c": 9.117}, "sites": [["Sb", "4c", 0.0207, 0.25, 0.083], ["P", "4c", 0.435, 0.25, 0.0056], ["P", "8d", 0.0029, 0.582, 0.2999], ["P", "8d", 0.248, 0.5652, 0.7721], ["O", "4c", 0.2768, 0.25, 0.9492], ["O", "4c", 0.4707, 0.25, 0.165], ["O", "8d", 0.0059, 0.6305, 0.156], ["O", "8d", 0.0296, 0.1536, 0.5641], ["O", "8d", 0.1248, 0.5026, 0.6755], ["O", "8d", 0.1511, 0.1161, 0.1617], ["O", "8d", 0.1559, 0.526, 0.3491], ["O", "8d", 0.1737, 0.6259, 0.8893]], "relaxed_in": "r²SCAN", "starting_structure": "a guess, made by putting other elements into another crystal's structure, and relaxing or resizing it with learned potentials"}, "values": {"host_band_gap_eV": 8.29, "stable_charges": null, "transition_levels": [{"charges": "+2/+1", "above_valence_band_eV": 2.37, "below_conduction_band_eV": 5.92}, {"charges": "+1/-1", "above_valence_band_eV": null, "below_conduction_band_eV": null}, {"charges": "-1/-2", "above_valence_band_eV": 4.4, "below_conduction_band_eV": 3.9}]}, "ground_state": {"method": "r²SCAN", "program": "our DFT code", "energy_above_hull_meV_per_atom": 0, "magnetic_order": "none"}, "notes_on_the_results": {"notes": ["Charges from +2 to −2 were calculated, in a supercell of 80 atoms whose images lie 8.7 Å apart. There, at one mean-value k-point, away from Γ, VASP relaxed 18 defect structures with PBEsol, and then, with r²SCAN, the best at each charge that the defect held. A relaxation stops, often at its first step in the second functional, once it is predicted to gain under 4 meV more in the first or 8 meV in the second, and that gain is counted. One that runs out of steps may have up to 50 meV left. The size correction (after Kumagai and Oba) uses a static permittivity of 11 to 21 by axis. Of three sites it is on the one that is lowest at a charge of −2, by 1.10 and 1.26 eV in PBEsol. Its other charges were started only there, and on another site its levels may differ. Of the eight sites that O has, only three were calculated.", "VASP then ran DD-RSH-CAM on five of the defect's structures and on the perfect cell, with the atoms held. Those are the states that were stable in r²SCAN or might become so, and the hybrid hasn't tested any other charge. The valence-band top is the perfect cell's highest level, moved by r²SCAN's step from its k-point to the true top, and the gap of 8.3 eV is DD-RSH-CAM's by our DFT code. These values leave out spin–orbit coupling, which narrows the ground state's gap by 0.14 eV. DD-RSH-CAM's share of exact exchange falls from 100% at short range to 35% at long range, which is the inverse of the crystal's electronic permittivity, and is half way between at 0.4 Å.", "The study in r²SCAN has these doubts. The closed shell at a charge of 0 came out unstable beside a stable open one, from whose structure it wasn't started. So a lower form or spin of it may have been missed, and its energy and levels aren't settled. That charge may be the lowest in mid-gap, so the energy there isn't settled. The hybrid ran only on its structures, so a level beside a charge of 0 isn't settled here either.", "As the Fermi level rises through the gap, the defect's charge seems to go from +2 to +1, then −1, then −2. (+2/+1) lies 2.37 eV above the valence-band top and 5.92 eV below the conduction-band bottom. (+1/−1) isn't settled, and came out 3.98 eV above the valence-band top and 4.32 eV below the conduction-band bottom. It takes more than one electron at once (negative U), and there the charge 0 lies 0.20 eV higher. (−1/−2) lies 4.40 eV above the valence-band top and 3.90 eV below the conduction-band bottom.", "Counting from the valence-band top, the study from r²SCAN's energies, in HSE06's gap of 6.3 eV, has (+2/+1) at 1.40 eV; (+1/−1) at 2.74 eV; (−1/−2) at 3.39 eV. That puts (+2/+1) 4.92 eV, (+1/−1) 3.59 eV and (−1/−2) 2.93 eV below HSE06's conduction-band bottom. Not all of that study's levels are settled.", "At a charge of −2, it has 2 P at 1.59 Å, where O had 2 P at 1.58 to 1.61 Å. At a charge of −1, with one unpaired electron and 76% of the atoms' spin on one C, it has 2 P at 1.67 Å, where O had 2 P at 1.58 to 1.61 Å, and lies 0.3 Å off the site. At a charge of +1, with one unpaired electron and 70% of the atoms' spin on one C, it has 1 O at 1.42 Å, where O had 2 P at 1.58 to 1.61 Å (of which 2 P are now 1.80 to 1.84 Å away), and lies 1.1 Å off the site, and 2 O atoms have moved 0.7 to 0.8 Å off their sites. At a charge of +2, it has 1 O at 1.31 Å, where O had 2 P at 1.58 to 1.61 Å (of which 2 P are now 1.82 to 1.92 Å away), and lies 1.1 Å off the site, and one O atom has moved 0.9 Å towards the defect's site.", "At a charge of +2, DD-RSH-CAM leaves a force of 2.3 eV/Å, net of any in the perfect cell, on an atom, so that state might gain up to some tenths of an eV by relaxing.", "At a charge of +2 at least one starting structure didn't settle, or rearranged the whole cell, and is left out.", "The remaining notes are on the crystal's structure and ground state.", "The ground state's band edges weren't searched for again with spin–orbit coupling, so its gap with that may be too wide."]}, "run_times": {"this_property": ["Our DFT code, r²SCAN DFPT permittivity and Born charges with their ground state (80 atoms, 12 k-points, further k-points of its own for the field's response): 84 s on 16 vCPUs (Intel Xeon).", "Our DFT code, RPA@r²SCAN dielectric matrix at one q-point with its ground state (80 atoms, 1 k-point, 4,282 empty bands, 100 eV screening cutoff): 6.4 min on 16 vCPUs (Intel Xeon).", "Our DFT code, DD-RSH-CAM single point (80 atoms, 4 k-points): 3.5 min on 32 vCPUs (Intel Xeon).", "Our DFT code, DD-RSH-CAM's screened stand-in single point with band energies (80 atoms, 4 k-points, bands at 2 k-points): 6.1 min on 32 vCPUs (Intel Xeon).", "Our DFT code, r²SCAN single point (80 atoms, 12 k-points): 10 s on 16 vCPUs (AMD EPYC).", "Our DFT code, HSE06 single point with band energies (80 atoms, 4 k-points, bands at 2 k-points): 5.6 min on 32 vCPUs (Intel Xeon).", "Our DFT code, r²SCAN single point with band energies (80 atoms, 24 k-points, bands at 4 k-points): 55 s on 16 vCPUs (Intel Xeon).", "Our DFT code, r²SCAN DFPT Γ-point phonons, permittivity and Born charges with their ground state (80 atoms, 12 k-points, further k-points of its own for the field's response): 4.3 min on 16 vCPUs (AMD EPYC).", "pydefect, finite-size charge corrections, 24 runs: 2 to 3 s each on 4 vCPUs, summing to 66 s.", "Its runs, timed or not, include those on the perfect crystal, and the semilocal search for the defect's structures."]}}